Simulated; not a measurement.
{"material": "Pbam PbZrO₃(001), distorted by relaxation, on I4₁/amd Mo₂N(001)", "what": "A dielectric film's permittivity, and the inverse capacitance of its ideal interface, calculated in r²SCAN+rVV10", "check_against_measurements": "The interface capacitance from this method failed its check against measurements, so it is only an ideal, abrupt interface's and shouldn't be taken for a real device's. On six measured capacitors it did worse than guessing, being about 60 m²/F too low for two of amorphous Al₂O₃, for which sapphire stood in, and from 7 too low to 9 too high for the others. The permittivities were far better than guessing, but also missed the bars that were set beforehand: the static one through a few crystals with soft modes, and the electronic one narrowly.", "cell": {"method": "Both lattices are from r²SCAN+rVV10 in VASP, and the electrode is strained to fit the film. This is the pair's smallest fit, whose faces needn't be those that would grow. The learned potential PET-MAD, with D3's dispersion, relaxed 30 placings and chose the endings and how the two lie. r²SCAN+rVV10 in our DFT code then relaxed the stack to 0.01 eV/Å, within any symmetry that it nearly had, and with the electrode's last 3 Å held where that potential left it. The DFT runs have no spin. It wasn't searched for unstable modes, and nothing tests whether the two would react.", "film": {"bulk_lattice_lengths_A": [5.88, 11.804, 8.193], "atoms": 120, "thickness_between_outer_atoms_A": 22.9, "plane_at_the_interface_before_relaxing": "4 Zr and 4 O"}, "electrode": {"bulk_lattice_lengths_A": [4.255, 4.255, 7.913], "atoms": 72, "thickness_between_outer_atoms_A": 10.6, "plane_at_the_interface_before_relaxing": "8 Mo and 4 N", "strain_in_the_plane": "−1.9% and −2.3%"}, "shortest_distance_across": "2.09 Å, from the electrode's Mo to the film's O"}, "warnings": ["Some of these results are doubtful; see the notes after them."], "definitions": "The permittivity is along the film's normal. For a film of thickness t, 1/C per area is t/(ε ε₀) plus this one interface's inverse capacitance, and a capacitor's other interface adds its own. t counts from where the film would begin if all its atoms had the density of its middle, and each Å by which that plane is moved into the film adds 11.29/ε m²/F. A negative value only means that the film acts thinner than t. The added oxide thickness is the same quantity in Å of SiO₂. The electrode's imperfect screening is included. A small part of that, the Fermi level's rise within its bands, was worked out from its levels outside the program. Here t counts from 0.80 Å above the electrode's highest atom. Our DFT code's own output counts t from the input's dielectric_boundary, midway between the two sides, and lacks that small part, so it prints another value.", "with_relaxed_ions": {"method": "r²SCAN+rVV10, on 5×2 k-points with 0.15 eV of Gaussian smearing. A charged sheet over the film draws in 3×10¹² electrons per cm², and the values come from a straight line through the potential's change in the film. The ions relax in its field, at 0 K, with the film free along its normal and in shear but clamped in its plane. Constant forces cancel those that the first relaxation left.", "program": "Our DFT code (PAW, 500 eV)", "known_error": "The permittivity was a median of 4% from measurements at room temperature, on 39 crystals, but four of the five measured above 30 came out 18 to 110% too high. The inverse capacitance failed its check, and in trials on about 40 stacks a thicker film, a tighter relaxation or an electrode's finer k-mesh moved it by up to 0.8 m²/F, but for one that then fell into another structure.", "warnings": ["Some of these results are doubtful; see the notes after them."], "errors_from_the_lines_bend_and_any_leak_alone": {"permittivity": 30.0, "inverse_capacitance_m2_per_F": 0.5}, "static_permittivity": 90.3, "inverse_interface_capacitance_m2_per_F": -0.1, "added_oxide_thickness_A": 0.0, "notes_on_the_results": {"warnings": ["The gate stack's results may be inaccurate because the permittivity varies by 31.0% near the middle of the film. Use a thicker film of one material.", "So high a permittivity rests on a soft mode, and is very sensitive to the lattice and the temperature."]}}, "with_frozen_ions": {"method": "r²SCAN+rVV10, on 5×2 k-points with 0.15 eV of Gaussian smearing. A charged sheet over the film draws in 3×10¹² electrons per cm², and the values come from a straight line through the potential's change in the film. The ions are frozen.", "program": "Our DFT code (PAW, 500 eV)", "known_error": "The permittivity was 5% too high on average, against 36 measured crystals. This inverse capacitance wasn't compared with measurements. A k-mesh twice as fine moved it by up to 0.3 m²/F on ten electrodes. VASP repeated it within 0.5 on five of the six stacks that had a value in both codes.", "warnings": ["Some of these results are doubtful; see the notes after them."], "errors_from_the_lines_bend_and_any_leak_alone": {"permittivity": 0.05, "inverse_capacitance_m2_per_F": 0.2}, "electronic_permittivity": 5.73, "inverse_interface_capacitance_m2_per_F": -0.7, "added_oxide_thickness_A": -0.2, "notes_on_the_results": {"warnings": ["The gate stack's results may be far off because 0.2% of the carriers leaked into the film. Try fewer carriers or a smaller smearing width. If the film atoms closest to the channel are conducting, move dielectric_boundary past them."]}}, "bulk_crystal": {"method": "The dielectric response of the film's bulk crystal in r²SCAN+rVV10, along the film's normal, at 0 K and in a fixed cell", "program": "our DFT code", "known_error": "Against measurements, the electronic value was 5% too high on average (41 crystals). The static one was a median of 5% off (43), but up to 60% too high where a mode is soft, and over three times too high in rutile.", "warnings": ["Some of these results are doubtful; see the notes after them."], "pressure_at_this_lattice_GPa": -0.1, "static_permittivity": 89.1, "electronic_permittivity": 5.72, "notes_on_the_results": {"warnings": ["The static dielectric tensor may be off by 0.3% because a polar mode is soft. Rerun with .accuracy('high') and without any SCF tolerance, then compare the two tensors."]}}, "structure": {"about": "As relaxed above. The first 120 atoms are the film's.", "cell_in_the_plane_A": [[5.88, 0.0], [0.0, 11.804]], "symbols": "Pb Pb Pb Pb O O O O O O O O Zr Zr Zr Zr O O O O Pb Pb Pb Pb O O O O O O O O Zr Zr Zr Zr O O O O Pb Pb Pb Pb O O O O O O O O Zr Zr Zr Zr O O O O Pb Pb Pb Pb O O O O O O O O Zr Zr Zr Zr O O O O Pb Pb Pb Pb O O O O O O O O Zr Zr Zr Zr O O O O Pb Pb Pb Pb O O O O O O O O Zr Zr Zr Zr O O O O Mo N Mo Mo N Mo Mo N Mo Mo N Mo Mo N Mo Mo N Mo Mo N Mo Mo N Mo Mo N Mo Mo N Mo Mo N Mo Mo N Mo Mo N Mo Mo N Mo Mo N Mo Mo N Mo Mo N Mo Mo N Mo Mo N Mo Mo N Mo Mo N Mo Mo N Mo Mo N Mo Mo N Mo", "positions_A": "0.81 1.62 41.39; 4.76 10.07 41.07; 3.75 4.34 41.39; 1.82 7.68 41.07; 1.21 9.88 41.10; 4.59 2.28 40.93; 4.15 7.87 41.10; 1.65 3.67 40.93; 0.28 0.35 39.51; 3.22 5.60 39.51; 0.27 6.15 39.28; 3.21 11.61 39.28; 4.48 7.31 39.15; 1.42 4.44 39.00; 4.36 1.51 39.00; 1.54 10.45 39.15; 5.46 9.21 39.02; 0.02 3.04 38.50; 2.96 2.91 38.50; 2.52 8.55 39.02; 1.24 1.60 36.99; 4.60 10.29 37.03; 4.18 4.35 36.99; 1.66 7.46 37.03; 1.15 10.53 37.09; 4.70 1.00 37.01; 4.09 7.23 37.09; 1.76 4.95 37.01; 0.09 2.93 35.32; 5.61 9.08 35.13; 2.67 8.68 35.13; 3.03 3.02 35.32; 1.41 4.47 34.97; 4.44 7.39 34.99; 1.50 10.36 35.00; 4.35 1.47 34.97; 0.04 5.99 34.81; 2.98 -0.05 34.81; 0.05 0.07 34.60; 2.99 5.88 34.60; 1.17 1.44 32.89; 4.69 10.32 32.98; 4.11 4.51 32.89; 1.75 7.44 32.98; 1.31 9.99 32.93; 4.55 1.87 32.94; 4.25 7.77 32.93; 1.61 4.08 32.94; 0.01 0.05 31.27; 2.95 5.90 31.27; -0.02 5.93 31.05; 2.92 0.02 31.05; 4.44 7.40 30.89; 1.40 4.47 30.90; 4.34 1.48 30.90; 1.50 10.35 30.89; 5.66 9.03 30.65; 0.17 2.84 30.63; 3.11 3.10 30.63; 2.72 8.72 30.65; 1.21 1.55 28.85; 4.64 10.31 28.83; 4.15 4.40 28.85; 1.70 7.44 28.83; 1.15 10.69 28.83; 4.70 1.12 28.85; 4.09 7.07 28.83; 1.76 4.82 28.85; 0.15 2.85 27.09; 5.64 9.04 27.01; 2.70 8.71 27.01; 3.09 3.09 27.08; 1.41 4.44 26.80; 4.45 7.38 26.79; 1.51 10.37 26.79; 4.35 1.50 26.80; 0.02 5.95 26.64; 2.96 -0.01 26.64; -0.02 0.02 26.40; 2.92 5.93 26.40; 1.15 1.48 24.65; 4.69 10.39 24.81; 4.09 4.46 24.65; 1.75 7.36 24.81; 1.30 9.99 24.74; 4.54 1.87 24.75; 4.24 7.76 24.74; 1.59 4.08 24.75; -0.10 -0.04 23.06; 2.84 5.99 23.06; -0.13 5.81 22.76; 2.81 11.93 22.77; 4.43 7.42 22.70; 1.39 4.44 22.70; 4.33 1.51 22.70; 1.50 10.32 22.70; 5.74 8.95 22.37; 0.27 2.72 22.51; 3.21 3.22 22.52; 2.80 8.80 22.37; 1.22 1.42 20.57; 4.65 10.36 20.57; 4.17 4.53 20.58; 1.70 7.37 20.58; 1.16 10.71 20.65; 4.68 1.21 20.66; 4.09 7.03 20.65; 1.75 4.73 20.66; 0.01 2.94 18.60; 5.82 8.91 18.66; 2.88 8.84 18.66; 2.95 3.00 18.61; 1.44 4.45 18.59; 4.41 7.38 18.58; 1.47 10.37 18.58; 4.38 1.49 18.59; -0.02 5.92 18.57; 2.92 0.02 18.54; 5.86 11.83 18.51; 2.92 5.91 18.48; 1.54 7.32 6.33; 5.84 5.95 6.00; 4.38 7.40 6.35; 0.00 8.86 8.08; 1.45 7.38 8.36; 2.90 8.87 8.21; 4.39 7.38 10.37; 5.86 8.86 10.23; 1.45 7.38 10.51; 5.86 5.91 12.20; 4.39 7.39 12.53; 2.92 5.92 12.35; 1.44 7.40 14.48; 5.86 5.92 14.28; 4.40 7.40 14.66; 5.86 8.88 16.40; 1.45 7.39 16.57; 2.92 8.86 16.45; 1.54 1.42 6.33; 5.84 0.05 6.00; 4.38 1.49 6.35; 0.00 2.96 8.08; 1.45 1.47 8.36; 2.90 2.97 8.21; 4.39 1.48 10.37; 5.86 2.96 10.23; 1.45 1.48 10.51; 5.86 11.81 12.20; 4.39 1.48 12.52; 2.92 0.01 12.35; 1.45 1.49 14.46; 5.86 11.81 14.27; 4.40 1.50 14.65; -0.01 2.96 16.38; 1.46 1.49 16.55; 2.93 2.97 16.43; 4.48 10.27 6.33; 2.90 8.90 6.00; 1.44 10.35 6.35; 2.94 0.00 8.08; 4.39 10.33 8.36; 5.84 0.02 8.21; 1.45 10.33 10.37; 2.92 11.81 10.23; 4.39 10.33 10.51; 2.92 8.86 12.21; 1.45 10.34 12.53; 5.86 8.86 12.35; 4.39 10.34 14.48; 2.92 8.87 14.30; 1.45 10.34 14.66; 2.92 11.82 16.37; 4.39 10.34 16.56; 5.86 11.82 16.42; 4.48 4.37 6.33; 2.90 3.00 6.00; 1.44 4.45 6.35; 2.94 5.91 8.08; 4.39 4.42 8.36; 5.84 5.92 8.21; 1.45 4.43 10.37; 2.92 5.91 10.23; 4.39 4.43 10.51; 2.92 2.96 12.20; 1.45 4.44 12.52; 5.86 2.96 12.35; 4.39 4.43 14.46; 2.92 2.96 14.29; 1.45 4.44 14.65; 2.92 5.92 16.37; 4.40 4.44 16.55; -0.02 5.92 16.43"}, "notes_on_the_results": {"warnings": ["In the film's middle, bonds have changed by 0.04 Å rms and the spacing by +0.1%. So it is no longer quite the named crystal."]}, "run_times": ["structure search with the learned potential PET-MAD and D3 (192 atoms): 659 s on 16 vCPUs (AMD EPYC).", "r²SCAN+rVV10 relaxation of the stack in our DFT code (192 atoms): 888 s on 32 vCPUs (AMD EPYC).", "r²SCAN+rVV10 gating of the stack with frozen ions in our DFT code (192 atoms): 954 s on 32 vCPUs (AMD EPYC).", "r²SCAN+rVV10 gating of the stack with relaxed ions in our DFT code (192 atoms): 5,163 s on 60 vCPUs (Intel Xeon).", "r²SCAN+rVV10 dielectric response of the bulk crystal in our DFT code (40 atoms): 310 s on 32 vCPUs (AMD EPYC)."]}